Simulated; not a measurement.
{"formula": "Nb5Mo4Au", "space_group": "P4/mmm", "property": "Bader charges", "method": {"name": "r²SCAN, with Bader's analysis of the density", "program": "our DFT code", "known_error": "In our tests on over 100 crystals, our DFT code's and VASP's mean charges of an element differed by 0.01 e in the median, and by about 0.3 e at most, in perchlorates, where our DFT code's match a calculation with all the electrons."}, "notes": ["Sites are numbered by element in the order of the structure's list, and are given only where an element's atoms differ by 0.05 e or more.", "A Bader charge is not an oxidation state: in a salt it's usually smaller, and in an alloy it also counts how the atoms share the space.", "Our own script averages the atoms' charges, and gives any maximum of the density on a bond between two like atoms of a non-metal or metalloid to those atoms.", "Electrons between the atoms, as in an electride, count as an atom's unless the density has a maximum there.", "The values leave out spin–orbit coupling."], "values": {"mean_charges_e": {"Nb": 0.7, "Mo": -0.56, "Au": -1.25}, "charges_of_unlike_sites_e": {"Nb1": 0.59, "Nb2": 0.61, "Nb3": 0.85, "Mo1": -0.59, "Mo2": -0.53}, "mean_basin_volumes_Å3": {"Nb": 15.0, "Mo": 18.3, "Au": 21.6}}, "structure": {"cell": {"a": 3.25, "c": 16.053}, "sites": [["Nb", "1a", 0, 0, 0], ["Nb", "2g", 0, 0, 0.1987], ["Nb", "2g", 0, 0, 0.3918], ["Mo", "2h", 0.5, 0.5, 0.0994], ["Mo", "2h", 0.5, 0.5, 0.3002], ["Au", "1d", 0.5, 0.5, 0.5]], "relaxed_in": "r²SCAN", "starting_structure": "a calculated one from the Alexandria database"}, "ground_state": {"method": "r²SCAN", "program": "our DFT code", "energy_above_hull_meV_per_atom": 50, "magnetic_order": "none"}, "run_times": {"this_property": ["Our DFT code, r²SCAN single point with Bader charges (10 atoms, 484 k-points): 31 s on 4 vCPUs (AMD EPYC)."]}}